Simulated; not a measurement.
{"formula": "TlHgIBr2", "space_group": "P2_1/m", "property": "refractive index and optical absorption", "method": {"name": "r²SCAN+rVV10 by independent particles, moved to HSE06's gap, without excitons, local fields, phonons or spin–orbit coupling", "program": "dft", "known_error": "In our tests on 54 crystals with direct gaps over 1.2 eV, it missed the refractive index measured below the gap by 3% on average, while Abbe numbers were about a quarter too high, and absorption near the edge was often only half the measured."}, "notes": ["If p, d or f levels of Tl, Hg and I form a band edge, spin–orbit coupling mixes them, which can brighten a weak or forbidden transition, though not one that parity forbids, and can shrink the spread between polarisations.", "The onsets share the error of HSE06's gap. In our tests on 150 semiconductors to which it gave 1 to 4 eV, HSE06 missed the measured gap by 0.3 eV on average, and was up to about 1 eV too narrow in ionic ones.", "In our tests on five halides of Tl or Pb, HSE06's gap with the coupling was 0.4 to 1.0 eV narrower than the measured one.", "Coordinates of k are in the reciprocal axes of the conventional cell.", "The remaining notes are on the crystal's structure and ground state.", "Without spin–orbit coupling, the gap in r²SCAN+rVV10 of a halide of Tl or Pb is typically about 10% too narrow.", "With spin–orbit coupling a gap in r²SCAN+rVV10 is usually too narrow, so it needn't be nearer the real one than the gap without."], "caution": "Some of these results are doubtful; see the notes after them.", "structure": {"cell": {"a": 8.242, "b": 6.081, "c": 7.156, "beta": 80.49}, "sites": [["Tl", "2e", 0.3779, 0.25, 0.2021], ["Hg", "2e", 0.0457, 0.25, 0.7027], ["I", "2e", 0.3722, 0.25, 0.7002], ["Br", "2e", 0.7577, 0.25, 0.9048], ["Br", "2e", 0.9836, 0.25, 0.333]], "relaxed_in": "r²SCAN+rVV10", "starting_structure": "a calculated one from the Alexandria database"}, "values": {"refractive_index_at_long_wavelengths": 2.23, "electronic_permittivity": 4.96, "refractive_index_at_589_nm": 2.37, "refractive_index_at_589_nm_by_polarisation": {"along b": 2.23, "nearly perpendicular to the ab plane": 2.32, "at 4° from a": 2.54}, "birefringence_at_long_wavelengths": 0.243, "birefringence_at_589_nm": 0.306, "abbe_number": 11, "onset_of_direct_absorption_at_1_per_μm_eV": 3.11, "onset_above_band_gap_eV": 0.19, "onset_of_direct_absorption_at_10_per_μm_eV": 3.47, "direct_absorption_at_589_nm_per_μm": 0, "efficiency_of_an_ideal_solar_cell_0.5_μm_thick_by_direct_absorption_percent": 3.2}, "ground_state": {"method": "r²SCAN+rVV10", "program": "dft", "energy_above_hull_meV_per_atom": 35, "magnetic_order": "none"}, "notes_on_the_results": {"notes": ["Every transition is moved up by 0.57 eV, which makes the least direct gap 3.07 eV, as in HSE06. The band gap in HSE06 is 2.92 eV, and without phonons nothing is absorbed between the two.", "The transition across r²SCAN+rVV10's least direct gap, at the zone-boundary point k = (0.5, 0, 0.5), is forbidden or nearly so: its Kane energy 2|p|²/m is under 0.01 eV. The first transition at that point whose mean Kane energy is 1 eV or more lies 0.64 eV higher.", "Some polarisation reaches 1 per μm at 3.08 eV, and at 3.35 eV all of them do, a spread of 0.26 eV. The first polarisation lies nearly perpendicular to the ab plane and the last along b, 90° apart.", "Up to 10 eV, the mean ε₂, smoothed by 0.1 eV, has peaks of 5.5 at 4.0 eV, 5.6 at 4.9 eV and 7.7 at 6.0 eV.", "Sunlight (AM1.5G) offers 2.3 mA/cm² above the band gap of 2.92 eV, of which a film 500 nm thick on a mirror, with no reflection at its front, absorbs 1.3 by direct transitions. With only the radiative loss of a perfect absorber with that gap, a film's efficiency would be 3.2%.", "Spin–orbit coupling, which is left out, narrows the least direct gap by 0.19 eV, and may move the onsets by as much.", "The remaining notes are on the crystal's structure and ground state.", "The crystal's relaxation moved far from the starting structure.", "The crystal's strongest bonds, judged by their lengths, formed layers before its relaxation, and now form a three-dimensional network."]}, "run_times": {"this_property": ["HSE06 single point with band energies (10 atoms, 36 k-points, bands at 7 k-points): 26 s on 16 vCPUs (Intel Xeon).", "r²SCAN+rVV10 single point with independent-particle optics (10 atoms, 48 k-points, 12-point k-mesh for the optics, 125 bands, k·p interpolation between the k-points): 2.4 min on 4 vCPUs (Intel Xeon).", "r²SCAN+rVV10 single point with independent-particle optics (10 atoms, 48 k-points, 1 k-point for the optics, 21 empty bands): 52 s on 4 vCPUs (Intel Xeon).", "Together these used 20 vCPU-minutes."]}}